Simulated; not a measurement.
{"formula": "Li2O", "space_group": "Fm-3m", "property": "relaxed structure and ground state", "method": {"name": "r²SCAN0", "program": "dft", "in_general": "The crystal is relaxed with density functional theory in a plane-wave PAW code, using r²SCAN0, a hybrid of r²SCAN with a quarter of exact exchange, with spin. DFT starts from a learned potential's guess (PET-MAD or PET-OMat) where that lies near the starting structure, and from the starting structure too where the guess goes far. A few collinear magnetic orders are tried wherever a moment survives, and the relaxation keeps the starting symmetry unless such an order lowers it. All this is at 0 K, for perfectly ordered crystals, without zero-point energy, spin–orbit coupling, a Hubbard U or long-range dispersion forces. Here r²SCAN relaxes each crystal first and searches its magnetic orders. r²SCAN0 then relaxes it again on a coarser k-mesh, and its energy is corrected to the usual mesh by the change that r²SCAN shows between the two. In HSE06, where we tested it, that leaves an error of about 2 meV per atom in an insulator, and up to 20 in a metal. Where both functionals give a crystal no moments and a gap of over 0.15 eV, and r²SCAN shows that the coarser mesh displaces its structure, that is corrected in the same way."}, "values": {"volume_Å3_per_atom": 7.78, "density_g_per_cm3": 2.12, "formation_energy_eV_per_atom": -2.008, "band_gap_eV": 7.9, "least_direct_gap_eV": 8.55, "magnetic_order": "none"}, "structure": {"cell": {"a": 4.537}, "sites": [["Li", "8c", 0.25, 0.25, 0.25], ["O", "4a", 0, 0, 0]], "relaxed_in": "r²SCAN0", "starting_structure": "a measured one from the Crystallography Open Database", "before_relaxation": {"space_group": "Fm-3m", "cell": {"a": 4.614}, "sites": [["Li", "8c", 0.25, 0.25, 0.25], ["O", "4a", 0, 0, 0]]}}, "measured": ["Measured at an unlisted temperature: a = 4.614 Å (David et al., Journal of the American Chemical Society, 2007; COD 4121514). The relaxed volume is 4.9% smaller."], "notes_on_the_results": {"notes": ["Relaxed Li₂O: space group Fm-3m, 3 atoms in the primitive cell, 7.78 Å³ per atom, 2.12 g/cm³", "Neighbours: Li has 4 O at 1.96 Å [LiO₄ tetrahedron]. O has 8 Li at 1.96 Å [OLi₈ cube]. The shortest Li–Li distance is 2.27 Å.", "Formation energy: −2.008 eV per atom, from bcc Li (space group Im-3m) and O₂ molecules.", "Magnetism: no moments.", "r²SCAN had relaxed the crystal to 7.97 Å³ per atom.", "Band gap (r²SCAN0): 7.90 eV, indirect, from Γ to X. The least direct gap is 8.55 eV, at Γ. On this structure r²SCAN's gap is 5.82 eV, and its least direct gap is 6.39 eV."]}, "run_times": {"this_calculation": ["r²SCAN single point, 4 runs (3 atoms): from 1 s (12×12×12 k-mesh) to 2 s (5×5×5 k-mesh) on 4 vCPUs (Intel Xeon), summing to 7 s.", "r²SCAN relaxation (3 atoms, 7×7×7 k-mesh, 5 steps): 2 s on 4 vCPUs (Intel Xeon).", "r²SCAN0 relaxation (3 atoms, 5×5×5 k-mesh, 4 steps): 12 s on 16 vCPUs (Intel Xeon).", "r²SCAN single point with band energies, 3 runs (3 atoms, 7×7×7 k-mesh): from 1 s (bands at 6 k-points) to 3 s (bands at 96 k-points) on 4 vCPUs (Intel Xeon), summing to 6 s.", "r²SCAN0 single point with band energies (3 atoms, 6×6×6 k-mesh, bands at 1 k-point): 4 s on 16 vCPUs (AMD EPYC).", "Together these used 5.3 vCPU-minutes."]}}